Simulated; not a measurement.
{"formula": "Zr2Cu4GaAl", "space_group": "P-3m1", "property": "optical response and colour of a metal", "method": {"name": "r²SCAN", "program": "dft", "known_error": "In our tests on 21 metals, its reflectance near 633 nm missed the measured one by 4 percentage points in the median, but by 19 to 28 in copper, TiN and AuAl₂, and in an earlier test by 38 in VN."}, "notes": ["The spectrum is that of independent particles, without local fields or spin–orbit coupling. The free electrons' damping isn't calculated, but taken as 0.1 eV. The transitions between bands are smeared by 0.1 eV, and their lifetimes, which would smooth peaks and dips, are left out.", "A reflectance is a flat surface's at normal incidence, and the colour is that of its mirror reflection in daylight. They and ε are means over polarisations. The film is free-standing and has that mean ε, and the sunlight is AM1.5G. The sphere is far smaller than the wavelength, and a value for a range is a mean over photon energy. The dip is the lowest clear local minimum from 390 to 750 nm, and its place is only rough.", "r²SCAN puts the filled d bands of Cu too high, so any transitions from them begin too low, in a true metal by some tenths of an eV.", "The lowest plasmon is taken as the first energy at which ε₁ rises through zero with an ε₂ under 2, or under 5 if that zero is sharp. The strongest peak of energy loss can lie far higher. Over 8 eV ε₁ often grazes zero, so the plasmon can be many eV wide, and another zero could have counted. Its energy hasn't been tested against measurement."], "structure": {"cell": {"a": 4.187, "c": 8.002}, "sites": [["Zr", "2d", "1/3", "2/3", 0.2483], ["Cu", "2d", "1/3", "2/3", 0.587], ["Cu", "2d", "1/3", "2/3", 0.9082], ["Ga", "1a", 0, 0, 0], ["Al", "1b", 0, 0, 0.5]], "relaxed_in": "r²SCAN", "starting_structure": "a calculated one from the Open Quantum Materials Database"}, "values": {"unscreened_plasma_energy_of_free_electrons_eV": 3.73, "least_unscreened_plasma_energy_over_polarisations_eV": 3.68, "polarisation_of_plasmon_and_onset": "none, as they are those of the mean ε", "lowest_plasmon_eV": 14.63, "interband_onset_eV": null, "reflectance_percent": {"450 nm": 51, "550 nm": 52, "633 nm": 52, "650 nm": 51}, "permittivity_at_633_nm": {"ε1": 12, "ε2": 24}, "dip_in_reflectance": {"wavelength_nm": 400, "reflectance_percent": 46}, "interband_ε2": {"0.5 eV": 15, "0.75 eV": 19, "1 eV": 18, "1.25 eV": 19, "1.5 eV": 19, "2 eV": 24, "3 eV": 15, "5 eV": 11}, "colour_CIELAB": {"L*": 77, "a*": -1, "b*": 1, "C*": 1}, "sunlight_absorbed_by_an_opaque_piece_percent": 50, "daylight_through_a_10_nm_film_percent": 20, "width_of_hyperbolic_range_eV": 0.0, "absorption_of_a_small_sphere_in_water_um2_per_um3": {"400 to 700 nm": 12, "700 to 1350 nm": 4.8}, "mean_interband_ε2_from_800_to_2500_nm": 18}, "ground_state": {"method": "r²SCAN", "program": "dft", "energy_above_hull_meV_per_atom": 28, "magnetic_order": "none"}, "notes_on_the_results": {"notes": ["The free electrons' plasma energy is 3.73 eV (3.8 across c and 3.7 along c). The mean ε₁ first rises through zero at 0.69 eV, but with an ε₂ of 22 that is too damped to count as a plasmon. The lowest zero that is sharp, or has little loss, is the plasmon at 14.63 eV.", "Up to 8 eV, the mean ε₂ of the transitions between bands has local peaks of 20 at 1.4 eV and 23 at 2.1 eV. It is already over 1 at 0.3 eV, the lowest energy that is looked at, so no onset is given. A clear window, in which it stays under 1 just above the plasmon, is looked for only where the plasmon lies under 5 eV.", "The absorption of a small sphere of it in water has no strong, clear peak between 0.5 and 5 eV, but rises to 52 μm² per μm³ by 5 eV. The sphere's plasmon needs ε₁ near −3.5 and a small ε₂.", "From 3.02 eV to 4.89 eV, ε₁ is negative for one polarisation and positive for another, and that is the widest of several such stretches. But to count as hyperbolic it has to be larger in size than ε₂ in both, and no such range is 0.05 eV wide. Within that stretch it comes nearest at 3.34 eV, where ε is 4.4 + 14i across c and −6.1 + 19i along c."]}, "run_times": {"this_property": ["r²SCAN single point with independent-particle optics (8 atoms, 576 k-points, 107 bands, k·p interpolation between the k-points): 74 s on 4 vCPUs (AMD EPYC)."]}}